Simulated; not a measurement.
{"formula": "C6H16N6O10Zn", "space_group": "C2/c", "property": "Bader charges", "method": {"name": "r²SCAN+rVV10, with Bader's analysis of the density", "program": "our DFT code", "known_error": "In our tests on over 100 crystals, our DFT code's and VASP's mean charges of an element differed by 0.01 e in the median, and by about 0.3 e at most, in perchlorates, where our DFT code's match a calculation with all the electrons."}, "notes": ["Sites are numbered by element in the order of the structure's list, and are given only where an element's atoms differ by 0.05 e or more.", "A Bader charge is not an oxidation state: in a salt it's usually smaller, and in an alloy it also counts how the atoms share the space.", "Our own script averages the atoms' charges, and gives any maximum of the density on a bond between two like atoms of a non-metal or metalloid to those atoms.", "The remaining notes are on the crystal's structure and ground state.", "In a crystal of molecules, the gap in r²SCAN+rVV10 was typically 35 to 45% narrower than by G₀W₀ in our tests."], "values": {"mean_charges_e": {"Zn": 1.42, "C": 1.77, "O": -1.26, "N": -1.33, "H": 0.53}, "charges_of_unlike_sites_e": {"C1": 1.75, "C2": 1.83, "C3": 1.74, "H1": 0.49, "H2": 0.48, "H3": 0.5, "H4": 0.51, "H5": 0.65, "H6": 0.51, "H7": 0.49, "H8": 0.64}, "mean_basin_volumes_Å3": {"Zn": 9.3, "C": 4.8, "O": 16.3, "N": 16.8, "H": 2.4}}, "structure": {"cell": {"a": 13.465, "b": 10.058, "c": 11.156, "beta": 114.43}, "sites": [["Zn", "4e", 0, 0.1664, 0.25], ["C", "8f", 0.1208, 0.1344, 0.5264], ["C", "8f", 0.1232, 0.3259, 0.8979], ["C", "8f", 0.1257, 0.2853, 0.4979], ["O", "8f", 0.0792, 0.3194, 0.3789], ["O", "8f", 0.0797, 0.0599, 0.4267], ["O", "8f", 0.1332, 0.152, 0.1987], ["O", "8f", 0.1573, 0.0983, 0.6436], ["O", "8f", 0.1744, 0.363, 0.5913], ["N", "8f", 0.1013, 0.3586, 1.0009], ["N", "8f", 0.1313, 0.1993, 0.8695], ["N", "8f", 0.1359, 0.4214, 0.8233], ["H", "8f", 0.1138, 0.2877, 0.071], ["H", "8f", 0.1186, 0.4539, 0.0335], ["H", "8f", 0.1154, 0.1233, 0.919], ["H", "8f", 0.1197, 0.4827, 0.3389], ["H", "8f", 0.1392, 0.0595, 0.1694], ["H", "8f", 0.1417, 0.1753, 0.7867], ["H", "8f", 0.1426, 0.3971, 0.7387], ["H", "8f", 0.2024, 0.1654, 0.2762]], "relaxed_in": "r²SCAN+rVV10", "starting_structure": "a calculated one from the Materials Project"}, "ground_state": {"method": "r²SCAN+rVV10", "program": "our DFT code", "energy_above_hull_meV_per_atom": 47, "magnetic_order": "none"}, "run_times": {"this_property": ["Our DFT code, r²SCAN+rVV10 single point with Bader charges (78 atoms, 60 k-points): 85 s on 16 vCPUs (Intel Xeon)."]}}